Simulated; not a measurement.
{"material": "amorphous SiO₂/largely crystalline HfO₂ with an oxide layer of 75% Yb and 25% Be", "family": "dipole layers between amorphous silica and largely crystalline hafnia", "design": {"dopant": "Be", "codopant": "Yb", "share": 75}, "added_cations_1e14_per_cm2": {"Be": 1.81, "Yb": 5.44}, "method": "Learned potentials made this structure. NEP89 quenched the two films, and PET-MAD relaxed them, and then, with every mass set to 25 u, melted the middle of the stack at 5000 K, held it at 3200 K for 4.5 ps, cooled it to 1400 K in 9 ps and then to 100 K, and relaxed it. r²SCAN in VASP at 420 eV (PAW, Γ point, dipole correction) then relaxed it for up to 12 steps, towards 0.12 eV/Å. Atoms tagged 0 stayed where the potentials put them, and those tagged 2 moved as one body. A threshold shift is the vacuum step of a blank, which is the same stack with a layer of HfO₂, less this stack's. The learned potential is poor for open 4f shells, so it melted Lu in place of Yb, and only the DFT relaxation tells the two apart. There Yb is trivalent, with its 4f electrons held in the core, so their levels are left out of the gap. Our DFT code has no PAW file of Eu, Gd or Yb with 4f in the core, so VASP calculated these cells. The undoped ones are our DFT code's.", "check_against_measurements": "This method missed its check: for six elements, differences between mean shifts were 0.32 V off, where 0.25 was allowed and predicting no change gives 0.44. That supports a large change's direction, and not its size. The other quantities are unchecked. No measured shift was compared for Be. No measured shift was compared for Yb.", "limits": "There is no silicon channel, gate metal or fixed charge, and the layer was put at the interface by hand. The potentials have no explicit long-range electrostatics. PET-MAD's energies favour large dipoles more than r²SCAN's do, so it probably exaggerates differences between layers. The slab's free faces can set its gap. The melt's height is fixed by an assumed volume for each oxide, which the added thickness mostly repeats.", "note": "This is one small glass. Its step scatters from glass to glass by 0.6 to 1.2 V, depending on the layer, so only the mean of many is a prediction. A state's shares are of its weight inside VASP's PAW spheres, and another division would give other shares.", "zero_of_the_shifts": "The blank only adds HfO₂ to HfO₂, which should shift nothing, yet its vacuum step lies 0.26 ± 0.05 V from that of the stack with no layer, for an unknown cause. So the zero of these shifts is unsure by about that much, and those from the blank were mostly more negative than the measured ones.", "threshold_shift_of_all_cells_V": {"mean": -0.31, "standard_error": 0.082, "cells": 125, "mean_from_the_stack_with_no_layer": -0.051}, "r2SCAN": {"vacuum_step_hafnia_less_silica_eV": 0.524, "slab_gap_eV": 3.519, "highest_filled_state_shares": {"O": 0.93, "Si": 0.0, "Hf": 0.06, "Yb": 0.01, "Be": 0.0}, "lowest_empty_state_shares": {"O": 0.44, "Si": 0.31, "Hf": 0.0, "Yb": 0.25, "Be": 0.0}, "threshold_shift_V": -2.15, "largest_force_left_eV_per_angstrom": 0.157, "dopants": {"Be": {"effective_coordination_number": 2.94, "oxygen_bond_angstrom": 1.535, "share_of_its_oxygens_on_Si": 0.5, "share_of_its_oxygens_on_Hf": 0.5}, "Yb": {"effective_coordination_number": 4.96, "oxygen_bond_angstrom": 2.191, "share_of_its_oxygens_on_Si": 0.39, "share_of_its_oxygens_on_Hf": 0.68}}, "Si_O_Si_bridges": 42, "oxygens_on_one_Si": 12, "O_O_bonds": 0}, "structure_from_the_learned_potentials": {"cell_angstrom": [10.5, 10.5, 29.0], "elements": "O O O Si O Si Si Si O O O O O O Si O Si Si O O O O O O Si O Si O O Si Si Si O Si O O O Si Si O O O O O O O O Si O O O Si O Si O O O O O O Si O Si O Si O Si O Si O Si O O O O O O O Hf O O O O O O Hf Hf Hf O Hf O Hf O O Hf O O O O O O O O O O Hf O O Hf O O O O Hf O Hf Hf O O O O Hf O Hf O O Hf O O O Hf Hf O O Hf Hf Hf Hf O Hf Hf O O Hf O O Yb Yb Yb O O O O O O O Yb Yb Be Yb O O Be", "tags": "1010001111111110011110001100010101011111001110111010111000000010011100001121121121221222111112221212112112221122111122222121122111112122222122211111111111111111111", "positions_angstrom": [[2.669, 8.218, 12.264], [4.009, 0.845, 5.941], [9.562, 0.301, 14.349], [4.506, 9.771, 6.056], [3.148, 3.468, 6.408], [2.521, 4.906, 7.005], [3.189, 4.958, 9.96], [8.376, 3.013, 9.208], [4.658, 10.084, 12.456], [8.755, 4.894, 12.506], [8.451, 2.296, 13.02], [10.231, 8.774, 12.901], [2.451, 6.24, 10.55], [8.202, 7.419, 12.662], [4.208, 2.203, 15.012], [4.399, 2.02, 8.301], [7.486, 9.611, 6.247], [5.525, 1.578, 9.463], [2.659, 5.137, 17.614], [5.147, 1.905, 11.036], [8.024, 10.142, 12.313], [7.993, 0.663, 6.106], [10.472, 0.589, 6.491], [8.596, 8.468, 5.833], [4.235, 8.533, 12.618], [7.096, 6.078, 10.774], [9.773, 7.464, 6.389], [3.448, 8.718, 5.345], [9.188, 4.302, 8.518], [4.115, 1.017, 11.984], [3.411, 1.947, 7.004], [7.536, 5.951, 12.339], [0.634, 7.739, 5.5], [8.248, 0.744, 13.524], [2.069, 1.305, 7.662], [1.577, 10.021, 14.46], [0.71, 6.29, 12.46], [8.85, 8.792, 11.993], [1.632, 7.245, 11.499], [6.775, 2.689, 9.253], [2.666, 6.396, 6.297], [0.243, 10.16, 8.886], [8.971, 8.688, 10.355], [2.536, 3.628, 10.498], [8.631, 3.144, 18.804], [9.349, 5.873, 6.316], [0.362, 0.679, 12.176], [0.35, 10.266, 13.488], [0.885, 8.094, 10.348], [8.902, 1.745, 8.384], [6.32, 5.407, 13.224], [9.834, 4.478, 7.03], [4.727, 5.221, 10.575], [9.285, 3.392, 12.21], [5.823, 10.435, 9.526], [1.863, 9.152, 7.185], [10.144, 7.732, 7.966], [6.03, 9.548, 5.474], [9.42, 3.087, 6.225], [0.948, 4.583, 7.179], [9.185, 1.55, 6.784], [3.348, 5.159, 8.362], [5.607, 6.619, 10.435], [7.209, 9.273, 7.81], [2.166, 7.961, 6.071], [5.119, 7.708, 11.499], [10.274, 8.636, 9.352], [9.129, 2.942, 10.639], [1.078, 0.036, 7.546], [4.611, 9.432, 7.654], [5.838, 8.989, 8.608], [5.655, 7.423, 8.997], [8.263, 0.666, 19.667], [3.007, 3.066, 15.603], [1.661, 4.344, 23.603], [7.858, 3.55, 16.116], [9.139, 5.8, 18.079], [4.1, 0.835, 23.653], [9.834, 1.019, 18.438], [0.579, 4.503, 19.964], [1.696, 2.597, 21.646], [3.008, 9.85, 17.951], [1.66, 0.844, 23.599], [6.912, 7.838, 23.604], [3.35, 2.237, 18.547], [5.537, 4.338, 22.13], [0.289, 4.341, 22.127], [8.205, 6.087, 23.227], [3.026, 7.744, 19.988], [7.012, 2.441, 19.589], [6.326, 10.34, 17.644], [2.02, 6.096, 19.52], [0.201, 9.728, 18.039], [4.102, 4.337, 23.654], [5.537, 0.836, 22.131], [9.35, 0.84, 23.655], [4.622, 0.974, 15.959], [1.698, 9.589, 21.645], [8.053, 6.184, 15.184], [9.353, 4.339, 23.653], [8.731, 1.129, 16.824], [0.308, 7.769, 20.016], [9.668, 2.592, 21.837], [3.164, 4.439, 19.967], [4.464, 5.514, 15.049], [8.204, 9.587, 23.229], [9.674, 9.592, 21.84], [4.42, 2.587, 21.84], [6.903, 9.559, 19.464], [0.257, 4.952, 15.654], [6.947, 6.089, 21.644], [9.672, 6.089, 21.834], [5.879, 7.886, 19.967], [2.3, 4.989, 15.652], [2.436, 7.027, 15.303], [9.518, 4.06, 17.189], [8.202, 2.589, 23.23], [4.422, 9.586, 21.837], [6.948, 9.583, 21.646], [6.912, 4.341, 23.6], [1.662, 7.838, 23.597], [6.95, 1.568, 16.249], [1.698, 6.086, 21.641], [1.786, 9.177, 19.502], [5.554, 3.172, 14.918], [4.422, 6.087, 21.837], [0.286, 0.842, 22.13], [5.554, 0.769, 19.945], [6.062, 5.541, 17.474], [6.031, 4.262, 19.936], [4.476, 0.692, 18.018], [1.736, 2.895, 19.561], [9.354, 7.837, 23.65], [0.84, 0.948, 19.956], [0.289, 7.838, 22.125], [5.54, 7.836, 22.13], [2.953, 6.086, 23.226], [2.952, 2.588, 23.228], [4.102, 7.836, 23.654], [9.936, 7.692, 17.961], [2.953, 9.585, 23.228], [6.946, 2.587, 21.647], [6.909, 0.838, 23.6], [6.53, 5.085, 15.579], [2.804, 0.856, 11.134], [6.966, 0.747, 14.461], [9.895, 6.712, 14.419], [1.17, 1.978, 10.825], [1.768, 8.848, 16.199], [4.601, 8.034, 14.07], [1.484, 7.476, 17.958], [0.471, 2.691, 17.86], [0.394, 3.503, 12.357], [5.892, 2.469, 17.856], [2.526, 4.743, 13.452], [10.243, 8.01, 15.994], [7.094, 6.227, 19.309], [4.5, 4.294, 13.092], [1.254, 4.797, 12.645], [4.48, 4.163, 18.336], [8.18, 8.196, 18.792], [3.984, 1.995, 13.351], [3.894, 6.95, 14.802]]}, "structure_after_r2SCAN": {"cell_angstrom": [10.5, 10.5, 29.0], "elements": "O O O Si O Si Si Si O O O O O O Si O Si Si O O O O O O Si O Si O O Si Si Si O Si O O O Si Si O O O O O O O O Si O O O Si O Si O O O O O O Si O Si O Si O Si O Si O Si O O O O O O O Hf O O O O O O Hf Hf Hf O Hf O Hf O O Hf O O O O O O O O O O Hf O O Hf O O O O Hf O Hf Hf O O O O Hf O Hf O O Hf O O O Hf Hf O O Hf Hf Hf Hf O Hf Hf O O Hf O O Yb Yb Yb O O O O O O O Yb Yb Be Yb O O Be", "tags": "1010001111111110011110001100010101011111001110111010111000000010011100001121121121221222111112221212112112221122111122222121122111112122222122211111111111111111111", "positions_angstrom": [[2.709, 8.167, 12.225], [4.009, 0.845, 5.941], [9.531, 0.297, 14.256], [4.506, 9.771, 6.056], [3.148, 3.468, 6.408], [2.521, 4.906, 7.005], [3.195, 4.948, 9.954], [8.364, 3.016, 9.2], [4.638, 10.082, 12.385], [8.761, 4.9, 12.466], [8.443, 2.309, 12.988], [10.218, 8.79, 12.81], [2.396, 6.202, 10.506], [8.17, 7.435, 12.595], [4.134, 2.217, 14.894], [4.399, 2.02, 8.301], [7.486, 9.611, 6.247], [5.528, 1.581, 9.451], [2.595, 5.186, 17.44], [5.144, 1.91, 11.011], [8.008, 10.162, 12.217], [7.993, 0.663, 6.106], [10.472, 0.589, 6.491], [8.596, 8.468, 5.833], [4.261, 8.531, 12.601], [7.116, 6.049, 10.721], [9.773, 7.464, 6.389], [3.448, 8.718, 5.345], [9.188, 4.302, 8.518], [4.081, 1.004, 11.909], [3.411, 1.947, 7.004], [7.539, 5.949, 12.3], [0.634, 7.739, 5.5], [8.209, 0.748, 13.449], [2.069, 1.305, 7.662], [1.577, 10.044, 14.343], [0.661, 6.312, 12.388], [8.822, 8.8, 11.934], [1.633, 7.245, 11.462], [6.765, 2.7, 9.214], [2.666, 6.396, 6.297], [0.243, 10.16, 8.886], [8.967, 8.656, 10.306], [2.585, 3.588, 10.46], [8.554, 3.227, 18.622], [9.349, 5.873, 6.316], [0.354, 0.695, 12.095], [0.326, 10.277, 13.407], [0.935, 8.134, 10.309], [8.902, 1.745, 8.384], [6.295, 5.391, 13.132], [9.834, 4.478, 7.03], [4.718, 5.237, 10.568], [9.285, 3.394, 12.185], [5.829, 10.439, 9.509], [1.863, 9.152, 7.185], [10.144, 7.732, 7.966], [6.03, 9.548, 5.474], [9.42, 3.087, 6.225], [0.948, 4.583, 7.179], [9.185, 1.55, 6.784], [3.348, 5.159, 8.362], [5.628, 6.612, 10.428], [7.209, 9.273, 7.81], [2.166, 7.961, 6.071], [5.168, 7.699, 11.5], [10.284, 8.635, 9.344], [9.095, 2.938, 10.624], [1.078, 0.036, 7.546], [4.611, 9.432, 7.654], [5.838, 8.989, 8.608], [5.655, 7.423, 8.997], [8.19, 0.748, 19.459], [2.954, 3.125, 15.454], [1.588, 4.432, 23.393], [7.798, 3.59, 15.976], [9.08, 5.882, 17.892], [4.027, 0.923, 23.443], [9.778, 1.076, 18.253], [0.519, 4.588, 19.744], [1.623, 2.685, 21.436], [2.951, 9.912, 17.819], [1.587, 0.932, 23.389], [6.84, 7.926, 23.394], [3.277, 2.303, 18.364], [5.465, 4.426, 21.92], [0.216, 4.428, 21.917], [8.133, 6.175, 23.017], [2.942, 7.82, 19.824], [6.951, 2.519, 19.407], [6.255, 10.415, 17.471], [1.963, 6.159, 19.344], [0.16, 9.797, 17.858], [4.03, 4.425, 23.444], [5.464, 0.924, 21.921], [9.277, 0.928, 23.445], [4.522, 0.991, 15.838], [1.625, 9.676, 21.435], [8.02, 6.185, 15.031], [9.28, 4.427, 23.443], [8.668, 1.176, 16.65], [0.219, 7.87, 19.821], [9.596, 2.68, 21.627], [3.1, 4.507, 19.784], [4.416, 5.514, 14.935], [8.131, 9.675, 23.019], [9.601, 9.68, 21.63], [4.348, 2.675, 21.63], [6.847, 9.635, 19.281], [0.213, 4.989, 15.491], [6.875, 6.177, 21.434], [9.599, 6.177, 21.624], [5.82, 7.973, 19.764], [2.242, 5.034, 15.508], [2.408, 7.062, 15.176], [9.45, 4.128, 17.036], [8.13, 2.677, 23.02], [4.349, 9.674, 21.627], [6.876, 9.671, 21.436], [6.839, 4.429, 23.39], [1.589, 7.926, 23.387], [6.879, 1.589, 16.122], [1.626, 6.174, 21.431], [1.718, 9.243, 19.34], [5.494, 3.167, 14.777], [4.35, 6.174, 21.627], [0.214, 0.93, 21.92], [5.489, 0.849, 19.756], [6.01, 5.598, 17.305], [5.964, 4.336, 19.742], [4.404, 0.754, 17.886], [1.667, 2.977, 19.364], [9.281, 7.925, 23.44], [0.753, 1.045, 19.763], [0.216, 7.926, 21.915], [5.468, 7.924, 21.92], [2.88, 6.174, 23.016], [2.879, 2.676, 23.018], [4.029, 7.924, 23.444], [9.866, 7.767, 17.817], [2.881, 9.673, 23.018], [6.873, 2.675, 21.437], [6.836, 0.925, 23.39], [6.495, 5.104, 15.448], [2.812, 0.819, 10.987], [6.9, 0.754, 14.34], [9.874, 6.751, 14.332], [1.177, 1.974, 10.768], [1.739, 8.888, 16.105], [4.625, 8.064, 14.065], [1.417, 7.515, 17.798], [0.39, 2.754, 17.673], [0.394, 3.517, 12.288], [5.824, 2.526, 17.684], [2.505, 4.797, 13.315], [10.218, 8.065, 15.856], [7.031, 6.306, 19.124], [4.472, 4.284, 13.013], [1.212, 4.826, 12.572], [4.423, 4.218, 18.161], [8.111, 8.283, 18.599], [3.88, 1.984, 13.246], [3.885, 6.967, 14.746]]}, "run_times": ["melt and quench of 2 cells with the learned potential PET-MAD, 64 runs (163 atoms): 3,358 to 9,322 s each on 4 vCPUs (AMD EPYC).", "r²SCAN relaxation in VASP, 128 runs (163 atoms): 1,114 to 22,033 s each on 16 vCPUs (AMD EPYC, Intel Xeon).", "HSE06 single point in VASP, 4 runs (163 atoms): 1,211 to 2,397 s each on 16 vCPUs (AMD EPYC, Intel Xeon)."]}